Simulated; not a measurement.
{"formula": "Ca2Ni4ZnP3", "space_group": "P-4m2", "property": "optical response and colour of a metal", "method": {"name": "r²SCAN", "program": "dft", "known_error": "In our tests on 21 metals, its reflectance near 633 nm missed the measured one by 4 percentage points in the median, but by 19 to 28 in copper, TiN and AuAl₂, and in an earlier test by 38 in VN."}, "notes": ["The spectrum is that of independent particles, without local fields or spin–orbit coupling. The free electrons' damping isn't calculated, but taken as 0.1 eV. The transitions between bands are smeared by 0.1 eV, and their lifetimes, which would smooth peaks and dips, are left out.", "A reflectance is a flat surface's at normal incidence, and the colour is that of its mirror reflection in daylight. They and ε are means over polarisations. The film is free-standing and has that mean ε, and the sunlight is AM1.5G. The sphere is far smaller than the wavelength, and a value for a range is a mean over photon energy.", "The lowest plasmon is taken as the first energy at which ε₁ rises through zero with an ε₂ under 2, or under 5 if that zero is sharp. The strongest peak of energy loss can lie far higher. Over 8 eV ε₁ often grazes zero, so the plasmon can be many eV wide, and another zero could have counted. Its energy hasn't been tested against measurement."], "structure": {"cell": {"a": 3.933, "c": 9.36}, "sites": [["Ca", "2g", 0, 0.5, 0.2461], ["Ni", "1a", 0, 0, 0], ["Ni", "1b", 0.5, 0.5, 0], ["Ni", "2g", 0, 0.5, 0.6329], ["Zn", "1c", 0.5, 0.5, 0.5], ["P", "1d", 0, 0, 0.5], ["P", "2g", 0, 0.5, 0.8709]], "relaxed_in": "r²SCAN", "starting_structure": "a calculated one from the Alexandria database"}, "values": {"unscreened_plasma_energy_of_free_electrons_eV": 4.14, "least_unscreened_plasma_energy_over_polarisations_eV": 3.44, "polarisation_of_plasmon_and_onset": "across c", "lowest_plasmon_eV": 17.01, "interband_onset_eV": null, "reflectance_percent": {"450 nm": 42, "550 nm": 55, "633 nm": 54, "650 nm": 55}, "permittivity_at_633_nm": {"ε1": -2.7, "ε2": 14}, "interband_ε2": {"0.5 eV": 59, "0.75 eV": 31, "1 eV": 22, "1.25 eV": 18, "1.5 eV": 16, "2 eV": 14, "3 eV": 7.3, "5 eV": 7.5}, "plasmonic_quality_−ε1/ε2_at_633_nm": 0.19, "colour_CIELAB": {"L*": 78, "a*": -2, "b*": 11, "C*": 11}, "sunlight_absorbed_by_an_opaque_piece_percent": 43, "daylight_through_a_10_nm_film_percent": 36, "width_of_hyperbolic_range_eV": 0.0, "absorption_of_a_small_sphere_in_water_um2_per_um3": {"400 to 700 nm": 27, "700 to 1350 nm": 7.3}, "mean_interband_ε2_from_800_to_2500_nm": 26}, "ground_state": {"method": "r²SCAN", "program": "dft", "energy_above_hull_meV_per_atom": 44, "magnetic_order": "none"}, "notes_on_the_results": {"notes": ["The free electrons' plasma energy is 4.14 eV (4.4 across c and 3.4 along c). The plasmon is given for light polarised across c, where the crystal conducts best. That polarisation's ε₁ first rises through zero at 1.49 eV, but with an ε₂ of 14 that is too damped to count as a plasmon. The lowest zero that is sharp, or has little loss, is the plasmon at 17.01 eV.", "Up to 8 eV, the mean ε₂ of the transitions between bands has a local peak of 7.5 at 5.0 eV. For light polarised across c, the ε₂ of the transitions between bands is already over 1 at 0.3 eV, the lowest energy that is looked at, so no onset is given. A clear window, in which it stays under 1 just above the plasmon, is looked for only where the plasmon lies under 5 eV.", "At 633 nm, depending on the polarisation, it reflects 51% across c and 60% along c, a contrast of 9 points.", "Between 0.5 and 5 eV, a small sphere of it in water absorbs with its most prominent peak at 3.08 eV, where its cross-section for each volume is 41 μm² per μm³ and ε is 0.02 + 4.1i for the polarisation that absorbs most. The sphere's plasmon needs ε₁ near −3.5 and a small ε₂.", "From 1.50 eV to 1.90 eV, ε₁ is negative for one polarisation and positive for another, and that is the widest of several such stretches. But to count as hyperbolic it has to be larger in size than ε₂ in both, and no such range is 0.05 eV wide. Within that stretch it comes nearest at 1.64 eV, where ε is 2.0 + 15i across c and −16 + 15i along c."]}, "run_times": {"this_property": ["r²SCAN single point with independent-particle optics (10 atoms, 384 k-points, 192-point k-mesh for the optics, 138 bands, k·p interpolation between the k-points): 1.9 min on 4 vCPUs (AMD EPYC)."]}}